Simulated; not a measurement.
{"formula": "Mg31NiO32", "space_group": "Pm-3m", "property": "lattice thermal conductivity", "of": {"temperature_K": 600}, "method": {"name": "the phonons' Boltzmann equation with three-phonon, four-phonon and isotope scattering but none by spins, and wave-like tunnelling between branches, on forces from r²SCAN+U", "program": "The DFT code, phono3py 4.13 and FourPhonon 1.3, with our own scripts for the force constants", "known_error": "In our test of r²SCAN near 300 K on 44 crystals that are bonded in three dimensions, it lay typically 13% above single crystals' measured values and 50% above polycrystals', and one in ten was off by a factor of 2. None of those was a metal or a magnet, or held hydrogen."}, "notes": ["The crystal is taken as perfectly ordered, and any mixing of its elements on one kind of site, as in a solid solution, would usually lower the conductivity, and greatly if their masses differ widely.", "The conductivity is a mean over directions, for the perfect lattice as it is at 0 K, whether or not that survives to this temperature.", "The force constants were fitted to the forces in 22 randomly displaced supercells, with Born charges found by perturbation theory with PBEsol+U, on the crystal as relaxed in that, with a U of 6.2 eV on Ni.", "The forces are those of the ferromagnetic state that was calculated, at 0 K. Heat that the spins carry is left out, and so is their scattering of phonons. That scattering would lower the lattice's part, above all where the spins are disordered. In our test at 300 K, MnF₂, MnO and MnTe, and NiO and Fe₂O₃ with a U, came out at 0.7 to 1.4 times their measured conductivities, but Cr₂O₃ at 3.4 times.", "The strongest bonds set the cubic forces' share, which says little of a loosely held atom.", "The carriers' medians are weighted by the heat that each mode carries, and that of the free path needn't be the product of the other two. These medians follow whichever modes still carry the heat, so more scattering can raise them.", "Branches are counted from the lowest at each wavevector.", "The phonons' mesh has 125 wavevectors, and a listed mode's share of the heat is that of all its equivalent wavevectors together. The modes nearest Γ also stand for the longer waves that the mesh misses, so their shares, and those of the lowest frequencies, depend on the mesh.", "Tunnelling between branches is in the conductivity, and is left out of the shares of the heat and of the medians.", "The grains' walls are taken to scatter every phonon.", "This cell is nearly made up of copies of a smaller one, whose branches it folds together, so tunnelling's share isn't settled. In our test, on structures that a learned potential relaxed and with its forces, practically pure MgO, Si and AlN in cells of 16 to 64 atoms got 11 to 25% less conductivity than in their own cells, and up to 22% of it counted as tunnelling, against under 1%.", "An element's sites are numbered in the order in which the structure lists them.", "The heat capacity and the diffusivity too are the vibrations' alone.", "Wavevectors q are in the reciprocal axes of the conventional cell.", "The remaining notes are on the crystal's structure and ground state.", "In our tests on oxides of divalent Mn or Ni, the gap in r²SCAN with a U was mostly too narrow, by up to 1.8 eV.", "r²SCAN+U can choose the wrong magnetic order, or give one to a crystal that really has none."], "caution": "The crystal's structure or ground state is in some doubt; see the notes after the results.", "values": {"conductivity_W_per_m_K": 19, "isotopically_pure_conductivity_W_per_m_K": 19, "conductivity_in_100_nm_grains_W_per_m_K": 11, "frequency_below_which_heat_is_carried_in_100_nm_grains_cm-1": {"50%": 164, "90%": 446}, "percent_of_heat_by_the_lowest_three_branches_in_100_nm_grains": 42, "lattice_thermal_diffusivity_mm2_per_s": 4.5, "isochoric_heat_capacity_MJ_per_m3_K": 4.11, "heat_carriers": {"median_free_path_nm": 73, "median_speed_km_per_s": 6.2, "median_lifetime_ps": 12, "percent_of_heat_capacity_that_carries_half_the_heat": 0.27}, "frequency_below_which_heat_is_carried_cm-1": {"50%": 78, "90%": 359}, "percent_of_heat_by_frequency_cm-1": {"0 to 100": 54, "100 to 150": 17, "150 to 200": 6, "200 to 250": 4, "250 to 300": 3, "300 to 350": 5, "350 to 400": 4, "400 to 450": 3, "over 450": 5}, "percent_of_heat_by_branch": {"1": 21, "2": 41, "3": 8, "4": 4, "5": 2, "6": 0, "7 to 192": 24}, "modes_that_carry_the_most_heat": [{"branch": 2, "at": "q = (1/5, 0, 0)", "equivalent_wavevectors": 6, "frequency_cm-1": 51, "speed_km_per_s": 6.3, "lifetime_ps": 94, "percent_of_heat": 15.9}, {"branch": 1, "at": "q = (1/5, 0, 0)", "equivalent_wavevectors": 6, "frequency_cm-1": 51, "speed_km_per_s": 6.3, "lifetime_ps": 94, "percent_of_heat": 15.9}, {"branch": 2, "at": "q = (1/5, 1/5, 0)", "equivalent_wavevectors": 12, "frequency_cm-1": 72, "speed_km_per_s": 6.4, "lifetime_ps": 48, "percent_of_heat": 14.1}, {"branch": 2, "at": "q = (2/5, 1/5, 0)", "equivalent_wavevectors": 24, "frequency_cm-1": 112, "speed_km_per_s": 6.1, "lifetime_ps": 12, "percent_of_heat": 5.1}, {"branch": 3, "at": "q = (1/5, 1/5, 0)", "equivalent_wavevectors": 12, "frequency_cm-1": 109, "speed_km_per_s": 9.4, "lifetime_ps": 5.1, "percent_of_heat": 3.2}, {"branch": 3, "at": "q = (1/5, 0, 0)", "equivalent_wavevectors": 6, "frequency_cm-1": 73, "speed_km_per_s": 9.1, "lifetime_ps": 6.8, "percent_of_heat": 2.4}, {"branch": 4, "at": "q = (2/5, 1/5, 0)", "equivalent_wavevectors": 24, "frequency_cm-1": 153, "speed_km_per_s": 5.4, "lifetime_ps": 7.7, "percent_of_heat": 2.3}, {"branch": 1, "at": "q = (2/5, 0, 0)", "equivalent_wavevectors": 6, "frequency_cm-1": 99, "speed_km_per_s": 5.9, "lifetime_ps": 18, "percent_of_heat": 1.9}], "heat_capacity_weighted_anharmonic_linewidth_percent_of_frequency": 2.0, "cubic_forces_at_classical_thermal_displacements_percent_of_harmonic": 17, "four_phonon_percent_of_heat_carrying_phonons_scattering": 9, "tunnelling_percent_of_conductivity": null}, "structure": {"cell": {"a": 8.407}, "sites": [["Mg", "1a", 0, 0, 0], ["Mg", "3c", 0, 0.5, 0.5], ["Mg", "3d", 0.5, 0, 0], ["Mg", "12i", 0, 0.2501, 0.2501], ["Mg", "12j", 0.5, 0.2505, 0.2505], ["Ni", "1b", 0.5, 0.5, 0.5], ["O", "6e", 0.25, 0, 0], ["O", "6f", 0.2488, 0.5, 0.5], ["O", "8g", 0.2502, 0.2502, 0.2502], ["O", "12h", 0.2502, 0.5, 0]], "relaxed_in": "r²SCAN+U (U = 2.4 eV on Ni)", "starting_structure": "a guess, made by putting other elements into another crystal's structure, and relaxing or resizing it with learned potentials"}, "ground_state": {"method": "r²SCAN+U", "program": "dft", "energy_above_hull_meV_per_atom": 1, "magnetic_order": "ferromagnetic", "kind_of_order_is_decided_in_this_method": false}, "notes_on_the_results": {"notes": ["The conductivity would be 11% higher without four-phonon scattering, and unchanged in the relaxation-time approximation.", "Our own correction for the longest sound waves, which phono3py's mesh samples poorly, gives 17% of the conductivity.", "Tunnelling isn't calculated again for the mean values without four-phonon scattering, with one isotope of each element and in grains, but is held at 4.1 W/(m K).", "By the fitted force constants, the lowest optical mode at Γ is 196 cm⁻¹, with 59% of its kinetic energy on Ni, 26% on Mg (11% on Mg4) and 15% on O; and the lowest mode of the waves that double the cell, at X, is 121 cm⁻¹, moving the atoms mostly across the wavevector, with 53% of its kinetic energy on Mg (29% on Mg5 and 14% on Mg4), 34% on O (12% on O4 and 11% on O2) and 13% on Ni.", "A separate calculation of its harmonic spectrum, by frozen waves, found no imaginary mode at its own wavevectors.", "The remaining notes are on the crystal's structure and ground state.", "The magnetic order is undecided, since the lowest states are too close to rank with confidence. The spins lie 8.4 Å or more apart and hardly couple, so they would be paramagnetic at all but the lowest temperatures."]}, "run_times": {"this_property": ["Drawing of randomly displaced supercells: 4 s on 4 vCPUs (AMD EPYC).", "r²SCAN+U single point, 26 runs (spin-polarised): from 40 s (192 atoms, 2 k-points) to 4.7 min (320 atoms, 4 k-points) on 16 vCPUs (AMD EPYC), summing to 38 min.", "PBEsol+U single point (64 atoms, 3×3×3 k-mesh, spin-polarised): 28 s on 4 vCPUs (AMD EPYC).", "PBEsol+U single point (64 atoms, 5×5×5 k-mesh, spin-polarised): 22 s on 16 vCPUs (AMD EPYC).", "PBEsol+U relaxation (64 atoms, 3×3×3 k-mesh, spin-polarised, 5 steps): 20 s on 16 vCPUs (AMD EPYC).", "PBEsol+U single point with band energies, 2 runs (64 atoms, 5×5×5 k-mesh, spin-polarised): 38 s (bands at 26 k-points) and 41 s (bands at 21 k-points) on 16 vCPUs (AMD EPYC).", "PBEsol+U DFPT permittivity and Born charges with their ground state (64 atoms, 3×3×3 k-mesh, 4×4×4 k-mesh for the field's response in a reduced basis, spin-polarised): 6.4 min on 16 vCPUs (AMD EPYC).", "phono3py and FourPhonon, phonon Boltzmann transport with three-phonon scattering and randomly sampled four-phonon processes, after a fit of force constants to given forces (64 atoms, 125 three-phonon q-points): 6.8 min on 16 vCPUs (Intel Xeon).", "Together these used 14 vCPU-hours."]}}